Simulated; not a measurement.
{"step": "HCOOH* → HCOO* + H*", "covered_by": "CH2CHCH2*, 3 in the cell, or 2.8 a nm²", "face": "Rh(211)", "about": "Part of a network of reactions for the thermal atomic layer deposition of Rh on itself. The slab was cut from the crystal at rev-vdW-DF2's lattice (a = 3.811 Å), and is 8.4 Å thick, with its lowest 50% of atoms held. It has (111) terraces three atoms wide, between (100) steps. In rev-vdW-DF2's tests of this slab with Cl, CO and an adatom, a finer k-mesh than the energies' moved an energy of adsorption by up to 0.02 eV (1.3%), a wider cell (where the site was the same) by 0.006 eV (0.4%), and more held layers by 0.03 eV (1.7%), where the percentages are of those energies' mean size. The clean slab has no moment in rev-vdW-DF2, but r²SCAN+rVV10 has a magnetic state that is 2 meV an atom lower, which isn't used.", "method": "Plane-wave PAW DFT in our DFT code. rev-vdW-DF2 made the structures and vibrations, from starts that learned potentials proposed, and r²SCAN+rVV10, optB88-vdW and RPBE are single points on those structures. optB88-vdW is close kin to rev-vdW-DF2, so their agreement shows little. RPBE has no dispersion, so it binds large fragments too weakly, to the slab and to each other. A star marks what is adsorbed. Energies are electronic, with no zero-point energy unless they say so. PET-MAD ran with D3 dispersion. The slab is Rh72, with its lowest 36 atoms held, in a cell of 1.07 nm² by 25 Å, with a dipole correction. Its k-mesh is 2×2 shifted for structures and 3×3 for energies, which are extrapolated from a Gaussian smearing of 0.2 eV. Each energy had a search for lower electronic states. rev-vdW-DF2's also tested for a magnet, and the other methods have spin only where it found one. In a bond or a structure the slab's atoms are marked (s) and the layer's (l), and z is from the slab's highest atom under the layer alone. Atoms count as bonded within 1.22 times the sum of their covalent radii plus 0.1 Å, and hollows of different stacking aren't told apart. Wavenumbers are with the slab held still, so by the reduced mass the stretch of a bond to one of its atoms is too low, by up to about half where that atom is much the lighter. The layer is held still too, so the stretch of a heavy atom's bond to one of its light atoms can be several times too low. The layer's copies are spectators, and whatever the equation names is added to them. Every structure has that same count, which stay whole on the slab but are arranged anew, and its energy is taken against the layer alone, as its own search arranged it, which needn't be the lowest way. What is added can squeeze the spectators into the rest of a small cell, which can cost more than on a wide face at this coverage. Only a metal atom that is added, bare or in a complex, may bond to spectators, and not if one of its ligands is their like. Any other bond to one counts as another species, and so as another step. Whether such a layer would form, or last at a process's temperature, isn't tested here. Each reactant and product is at its lowest found, in a cell of its own with the whole layer.", "the_layer_alone_in_rev-vdW-DF2": {"copies_by_their_bonds": {"C to 1 Rh (×3)": 3}}, "search": "The learned potential PET-MAD began 18 scans and 40 guesses with the bonds half made, tried tops in 64 further arrangements of the spectators, and refined the lowest. DFT tried 3 of its lowest paths, and a lower one may exist. Moves between sites, of the spectators too, are taken to be faster than the step.", "known_errors": ["Against 15 barriers of small molecules on Ru, Rh, Ir and NiAl, derived from measurements (three are those of functionals that match molecular beams, one of them RPBE), the mean absolute error was 0.41 eV (46% of the mean size) in rev-vdW-DF2, 0.50 (55%) in r²SCAN+rVV10, 0.35 (39%) in optB88-vdW and 0.16 (18%) in RPBE. On average rev-vdW-DF2 put the 7 from the gas 0.56 eV (77%) too low, the 5 splittings on the surface 0.29 eV (31%) too low and the 3 recombinations 0.28 eV (22%) too high. In rev-vdW-DF2, 29 differences between them of over 0.2 eV (0.87 on average) were 58% off, and 86% had the right sign. So rev-vdW-DF2 missed our pass mark (0.2 eV and 25%, with differences under 50% off and 85% right in sign). RPBE met it. Trends between faces are barely tested. No measured case had a halogen, a precursor or a large ligand, or was on Mo or a silicide.", "That check is of clean faces. Among spectators only two values were checked, water's binding among O on Ru and CO's barrier to burning among O on Rh (with 0.44 of a layer, against the measured 0.5), and the mean absolute error was 0.18 eV (20% of the mean size) in rev-vdW-DF2, 0.33 (37%) in r²SCAN+rVV10, 0.18 (21%) in optB88-vdW and 0.27 (30%) in RPBE. These are too few for a pass.", "A lower arrangement may exist. A fragment that is no step's reactant has seldom had such a start.", "Of 161 random states and tops on covered faces, a search twice as long from another seed found one lower by over 0.1 eV for 29 (18%), by 1.12 eV at most, and only a higher one for 25. It found one for 1 of the 2 that had none.", "In 14 random cases with no spin in the narrower cells, VASP's r²SCAN+rVV10 gave the saddles' heights over their two ends within 0.008 eV of this program's on average (1.0% of their mean size), and 0.04 eV at worst."], "outcome": "The top is a saddle that was converged on DFT's forces, with a negative curvature along its mode. DFT relaxations from its two sides gave the structures before and after it. Those could stop at 0.05 eV/Å, so either may be a shelf and no true minimum.", "top_above_the_reactants_eV": {"covered": {"rev-vdW-DF2": 0.26, "r²SCAN+rVV10": 0.26, "optB88-vdW": 0.26, "RPBE": 0.32, "range": "0.06 eV, 22% of their mean size (0.00 eV without RPBE)"}, "clean": {"rev-vdW-DF2": 0.37, "r²SCAN+rVV10": 0.32, "optB88-vdW": 0.38, "RPBE": 0.57}}, "top_above_the_free_molecule_eV": {"covered": {"rev-vdW-DF2": -0.33, "r²SCAN+rVV10": -0.53, "optB88-vdW": -0.4, "RPBE": 0.69, "range": "1.22 eV, 250% of their mean size (0.20 eV without RPBE)", "signs": "differ, but only by RPBE's"}, "clean": {"rev-vdW-DF2": -0.63, "r²SCAN+rVV10": -0.87, "optB88-vdW": -0.65, "RPBE": 0.19}}, "top_above_the_products_eV": {"covered": {"rev-vdW-DF2": 1.08, "r²SCAN+rVV10": 1.23, "optB88-vdW": 1.04, "RPBE": 0.9, "range": "0.33 eV, 31% of their mean size (0.19 eV without RPBE)"}, "clean": {"rev-vdW-DF2": 1.2, "r²SCAN+rVV10": 1.29, "optB88-vdW": 1.21, "RPBE": 1.32}}, "reaction_energy_eV": {"covered": {"rev-vdW-DF2": -0.82, "r²SCAN+rVV10": -0.96, "optB88-vdW": -0.79, "RPBE": -0.58, "range": "0.38 eV, 48% of their mean size (0.17 eV without RPBE)", "signs": "agree"}, "clean": {"rev-vdW-DF2": -0.83, "r²SCAN+rVV10": -0.97, "optB88-vdW": -0.83, "RPBE": -0.75}}, "rise_of_the_top_from_the_clean_face_eV": {"rev-vdW-DF2": 0.3, "r²SCAN+rVV10": 0.35, "optB88-vdW": 0.25, "RPBE": 0.5, "range": "0.25 eV, 71% of their mean size (0.10 eV without RPBE)", "signs": "agree"}, "rates": {"about": "By transition-state theory, at kT/h over the highest in free energy of the top and the two sides, with no tunnelling, diffusion or count of equivalent paths. Where two fragments meet, a constant is per site, and is to be multiplied by both coverages. The adsorbate's atoms vibrate harmonically on a rigid slab, with imaginary modes and those under 50 cm⁻¹ raised to that, which understates the entropy of what is loosely bound. They leave out the layer's own vibrations and the entropy of its arrangements.", "°C": [200, 300, 400], "forward": {"rev-vdW-DF2_zero_point_change_to_the_top_eV": -0.19, "rev-vdW-DF2_prefactor_over_the_top_at_300_°C_per_s": "5.7e+12", "log10_rate_constant_per_s": {"rev-vdW-DF2": [11.9, 12.1, 12.3], "r²SCAN+rVV10": [11.9, 12.1, 12.3], "optB88-vdW": [11.9, 12.1, 12.3], "RPBE": [11.3, 11.6, 11.8], "range": [0.6, 0.5, 0.5], "range_without_RPBE": [0.0, 0.0, 0.0]}}, "backward": {"rev-vdW-DF2_zero_point_change_to_the_top_eV": -0.09, "rev-vdW-DF2_prefactor_over_the_top_at_300_°C_per_s": "3.3e+13", "log10_rate_constant_per_s": {"rev-vdW-DF2": [2.9, 4.8, 6.2], "r²SCAN+rVV10": [1.3, 3.5, 5.1], "optB88-vdW": [3.2, 5.1, 6.4], "RPBE": [4.8, 6.4, 7.5], "range": [3.5, 2.9, 2.4], "range_without_RPBE": [1.9, 1.6, 1.3]}}, "from_the_gas": {"about": "Of an ideal gas that is trapped at every collision, and then either leaves or takes this step, on 15 sites a nm². It assumes a free way to where the path begins, which may be a ready hole in the layer, so the real chance may be orders of magnitude lower.", "collisions_per_site_and_s_at_10_Pa": [12000.0, 11000.0, 10000.0], "log10_chance_per_collision_if_the_way_in_is_free": {"rev-vdW-DF2": [0.0, -0.1, -0.2], "r²SCAN+rVV10": [0.0, 0.0, 0.0], "optB88-vdW": [0.0, 0.0, -0.1], "RPBE": [-9.4, -8.3, -7.4], "range": [9.4, 8.3, 7.4], "range_without_RPBE": [0.0, 0.1, 0.2]}}}, "in_rev-vdW-DF2": {"apart": {"HCOOH*": "O to 1 Rh", "H*": "H to 3 Rh", "HCOO*": "O to 1 Rh (×2)"}, "along_the_path": {"before": {"eV_against_the_top_on_the_structures_mesh": -0.26, "parting_O4–H5_Å": 1.03, "bonded": "O to 1 Rh"}, "top": {"eV_against_the_top_on_the_structures_mesh": 0.0, "parting_O4–H5_Å": 1.44, "bonded": "O to 1 Rh; H to 1 Rh"}, "after": {"eV_against_the_top_on_the_structures_mesh": -0.41, "parting_O4–H5_Å": 3.02, "bonded": "O to 2 Rh; H to 3 Rh"}}, "at_the_top": {"bonds_to_the_slab_Å": {"O1–Rh(s)": [2.11], "H5–Rh(s)": [1.75]}, "own_bonds_Å": {"O1–C2": 1.27, "C2–H3": 1.11, "C2–O4": 1.26}, "bader_charge_e": -0.36, "bader_charges_e": {"O1": -1.11, "C2": 1.58, "H3": 0.06, "O4": -1.1, "H5": 0.22}, "work_function_eV": {"the_layer_alone": 4.25, "with_it": 4.18}, "wavenumbers_cm-1": "632i 47 80 98 263 279 369 575 636 792 973 1291 1320 1557 2893", "to_the_nearest_spectators_Å": ["O1–H(l) 2.34", "O1–H(l) 2.55", "O4–H(l) 3.28"], "structure_Å": "O1 0.00 0.00 1.97; C2 0.86 0.83 2.41; H3 0.80 1.04 3.50; O4 1.77 1.42 1.76; H5 1.65 1.24 0.34; Rh(s) 0.02 -0.61 -0.05; Rh(s) 1.40 1.10 -1.39; H(l) 0.83 -2.14 2.43; H(l) -2.55 -0.03 1.91; H(l) 4.84 2.43 2.33"}}, "notes": ["In RPBE the reactant lies above the free molecule at this structure, so barriers and rates from that state mean little there."], "doubts": ["The barrier to getting through the layer from the gas has no estimate here, and may be what limits this step."], "run_times": ["a search for a fragment's layers with the learned potential PET-MAD (152 atoms): 5,100 s on 16 vCPUs (AMD EPYC).", "anneals by molecular dynamics, and relaxations with a learned potential, and not DFT (96 atoms): 37 s on one shared H100.", "relaxations with a learned potential, and not DFT (96 atoms): 2 s on one shared H100.", "rev-vdW-DF2 relaxation of a slab in our DFT code, 4 runs (96 atoms): 194 to 557 s each on 16 vCPUs (AMD EPYC).", "rev-vdW-DF2 single point on a slab in our DFT code, with a search for lower electronic states, 4 runs (96 to 101 atoms): 27 to 621 s each on 16 vCPUs (AMD EPYC, Intel Xeon).", "a search for a fragment's poses with the learned potential PET-MAD (77 atoms): 394 s on 16 vCPUs (AMD EPYC).", "a search for a step's saddles with the learned potential PET-MAD, 2 runs (77 to 101 atoms): 647 to 996 s each on 16 vCPUs (Intel Xeon).", "a search for a fragment's poses among spectators with the learned potential PET-MAD (101 atoms): 558 s on 16 vCPUs (Intel Xeon).", "rev-vdW-DF2 search for a saddle and its ends in our DFT code, with the learned potential PET-MAD choosing the steps (101 atoms): 1,530 s on 16 vCPUs (Intel Xeon).", "r²SCAN+rVV10 single point on a slab in our DFT code, with a search for lower electronic states, 2 runs (96 to 101 atoms): 174 to 517 s each on 16 vCPUs (AMD EPYC, Intel Xeon).", "optB88-vdW single point on a slab in our DFT code, with a search for lower electronic states, 2 runs (96 to 101 atoms): 161 to 162 s each on 16 vCPUs (Intel Xeon).", "RPBE single point on a slab in our DFT code, with a search for lower electronic states, 2 runs (96 to 101 atoms): 71 to 107 s each on 16 vCPUs (Intel Xeon).", "rev-vdW-DF2 force constants of an adsorbate by finite differences in our DFT code (101 atoms): 1,732 s on 16 vCPUs (Intel Xeon)."]}